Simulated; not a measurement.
{"formula": "RbLiThS3", "space_group": "Cmcm", "property": "barrier to an ion's migration", "of": {"ion": "Li", "charge": 1, "mechanism": "vacancy", "path": "the easiest"}, "method": {"name": "HSE06 in a supercell, on paths from nudged elastic bands in the learned potential PET-MAD", "program": "The DFT code, with UPET 0.3.1 and ASE 3.30 for the paths", "known_error": "In our tests on 21 barriers of charged defects in insulators, nearly all of them vacancies, HSE06 missed the measured one by 0.16 eV on average and was too low in 17, where r²SCAN missed by 0.13 eV."}, "notes": ["The barrier is the least energy, above the lowest form of one isolated vacancy, at which the hops that were found join into an endless path. The energy to make the vacancy, its binding to other defects, and zero-point motion are left out.", "The supercell has 60 atoms and repeats every 10.8 Å, with the crystal's lattice held. The vacancy is made by removing Li⁺, against a uniform background charge, so no polaron goes with it. The lattice is r²SCAN+rVV10's, and HSE06's own could give another barrier. Nothing is added to HSE06 for the dispersion forces that the ground state's method has. The potential has no notion of charge, so its own energies may be those of another charge.", "The potential's own figures and the size corrections come from structures that the learned potential PET-MAD relaxed and DFT didn't. The potential was trained on r²SCAN, and has no notion of charge.", "Each energy has its own size correction, for the strain between the defect and its periodic copies, which the potential finds in a cell of 240 atoms.", "HSE06 samples the supercell's whole zone with one special k-point.", "The search follows a limited number of forms and hops, and can miss a lower path.", "Fixed settings of the search for hops, unless a run says otherwise: BFGS relaxes the defect's forms to 0.015 eV/Å or for 150 steps, whichever comes first. Each hop is first relaxed halfway along, in up to 5 of the roomiest ways past the atoms in between. Only hops that may bear on a barrier, and a few more, get a band, by one of those ways. Another way gets one only if its middle lies below that band's top, so a lower way can be missed. A band starts with 5 to 9 images between its ends, and has springs of 1 eV/Å² and the improved tangent. FIRE moves it to 0.3 eV/Å or for 25 steps, and then, with its top image climbing and looser limits for the others, to 0.04 eV/Å or for 80 steps. A band that passes a resting place is split there. A top image that hasn't settled is then moved on its own, by BFGS. A hop is given up if its ends relax to other places, if over 0.12 eV/Å is left on its top image, or if an atom jumps over 2.2 Å between images. In a larger cell BFGS relaxes each form and saddle to 0.01 eV/Å or for 110 steps, with a saddle kept from moving along its unstable mode, or along its band if none is found. It counts as lost there if its fastest atom's distance to one of its 4 nearest neighbours changes by over 0.3 Å. Any band still running 120 minutes into the search is stopped, and so is any relaxation at 180 minutes.", "Fixed settings of the denser bands in PET-MAD: up to 12 hops that still have no saddle, and may decide the easiest path or the barrier that was asked for, get such bands from two starts, and keep the lower. Those have 7 to 35 images between their ends, whatever number the run has set, and springs of 5 eV/Å². FIRE moves them whole for up to 250 steps, and only then do their top images climb, by BFGS. They are given up 220 minutes into the search, and in this potential the search's other two limits on time are 180 minutes longer than usual.", "Fixed settings of DFT's correction of a hop: it takes up to 10 quasi-Newton steps, which start from the potential's force constants and move no atom over 0.2 Å. They end once the next is predicted to change the energy by under 0.02 eV, or 0.06 after the last that is allowed, and that change is added. A saddle whose first forces reach 0.15 eV/Å (rms) is also tested by a step off it, if any step is left. HSE06 takes its own such steps after the semilocal functional's, from that one's geometry and force constants wherever it has settled the cell.", "The values leave out spin–orbit coupling.", "The remaining notes are on the crystal's structure and ground state.", "The gap in r²SCAN+rVV10 is typically 20 to 30% too narrow, by our tests."], "caution": "Some of these results are doubtful; see the notes after them.", "structure": {"cell": {"a": 4.193, "b": 14.026, "c": 10.802}, "sites": [["Rb", "4c", 0, 0.2603, 0.25], ["Li", "4c", 0, 0.5389, 0.25], ["Th", "4a", 0, 0, 0], ["S", "4c", 0, 0.9479, 0.25], ["S", "8f", 0, 0.3765, 0.5569]], "relaxed_in": "r²SCAN+rVV10", "starting_structure": "a calculated one from the Open Quantum Materials Database"}, "values": {"barrier_eV": 1.49, "path_crosses_the_crystal": "along a", "hops_calculated_in_DFT": [{"between": "two Li sites", "length_Å": 4.19, "direction": "along a", "saddle_above_the_lowest_form_eV": 1.49}], "neighbours_of_the_moving_ion": {"at_the_limiting_saddle": "1 S at 2.29 Å and 1 Rb at 2.75 Å", "nearest_other_atom_there": "S at 2.81 Å", "nearest_S_there_had_they_not_moved": "2.00 Å", "nearest_S_when_it_is_on_its_lattice_site": "4 at 2.40 to 2.45 Å"}, "size_correction_in_the_barrier_eV": 0.02, "by_the_learned_potential_alone": {"barrier_eV": 1.44, "energies_along_the_limiting_hop_without_size_correction_eV": [0.0, 0.24, 0.65, 1.01, 1.29, 1.42, 1.28, 0.99, 0.64, 0.24, 0.0], "limiting_hop_bows_by_Å": 0.8}}, "ground_state": {"method": "r²SCAN+rVV10", "program": "dft", "energy_above_hull_meV_per_atom": 0, "magnetic_order": "none"}, "notes_on_the_results": {"notes": ["For comparison, r²SCAN+rVV10 by the DFT code puts the limiting saddle 1.44 eV above the same form of the vacancy, with the same correction for the cell's size, where HSE06 has 1.49. r²SCAN+rVV10's forces were already small for the vacancy and the saddle, which it left as the potential had relaxed them.", "On the vacancy as the potential had relaxed it, HSE06 found forces of 0.08 eV/Å (rms), and took 1 step, which moved atoms by up to 0.03 Å. On the saddle as the potential had relaxed it, HSE06 found forces of 0.08 eV/Å (rms), and took 1 step, which moved atoms by up to 0.04 Å.", "Of 2 candidate hops, the potential has a finished band for each. With no correction for the cell's size, it has the limiting hop's top at 1.42 eV. The lowest hop that this calculation left to the potential is one of 5.51 Å in the bc plane, with its top at 1.96 eV by a path that bows 3.6 Å.", "To the potential this lattice is squeezed, with a mean pressure of 1.0 GPa, which can shift its own values.", "In the supercell the potential has 1.42 eV for the saddle that limits its own easiest path, and on the same structures, with no atom moved, a second potential, PET-OMat, has 1.41 eV."]}, "run_times": {"this_property": ["HSE06 single point, 5 runs: from 8 s (12 atoms, 12 k-points) to 1.8 min (59 atoms, 1 k-point, charged cell) on 16 vCPUs, summing to 5.6 min.", "r²SCAN+rVV10 single point, 3 runs: from 19 s (12 atoms, 12 k-points) to 59 s (59 atoms, 1 k-point, charged cell) on 4 vCPUs (Intel Xeon), summing to 2.3 min.", "The learned potential PET-MAD, relaxations and nudged elastic bands for a vacancy's hops, then single points of the smaller cell in PET-OMat (59 atoms, at least 2 paths, minima and saddles relaxed again with 239 atoms): 6.1 min on 16 vCPUs (AMD EPYC).", "The learned potential PET-MAD, finite-difference Hessian to precondition DFT's steps, 2 runs (59 atoms): 39 to 42 s each on 4 vCPUs (AMD EPYC).", "Together these used 3.4 vCPU-hours."]}}